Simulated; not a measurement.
{"formula": "Na(H2SeO3)(HSeO3)", "space_group": "Pc", "property": "refractive index and optical absorption", "method": {"name": "r²SCAN by independent particles, moved to HSE06's gap, without excitons, local fields, phonons or spin–orbit coupling", "program": "dft", "known_error": "In our tests on 54 crystals with direct gaps over 1.2 eV, it missed the refractive index measured below the gap by 3% on average, while Abbe numbers were about a quarter too high, and absorption near the edge was often only half the measured."}, "notes": ["Local fields would lower the index and the absorption most for light polarised perpendicular to its layers. In our tests on four layered semiconductors, that index less the one within the layers was 0.2 to 0.6 too high, so a large birefringence may be half the real one, and a small one many times too small or of the wrong sign.", "Coordinates of k are in the reciprocal axes of the conventional cell.", "The remaining notes are on the crystal's structure and ground state.", "The gap in r²SCAN is typically 20 to 30% too narrow, by our tests."], "caution": "The crystal's structure or ground state is in some doubt; see the notes after the results.", "structure": {"cell": {"a": 5.544, "b": 7.912, "c": 14.648, "beta": 110.62}, "sites": [["Na", "2a", 0, 0.06, 0], ["Na", "2a", 0.0547, 0.373, 0.4868], ["H", "2a", 0.0317, 0.399, 0.1222], ["H", "2a", 0.0447, 0.1746, 0.642], ["H", "2a", 0.4795, 0.0283, 0.4527], ["H", "2a", 0.5324, 0.4357, 0.4407], ["H", "2a", 0.8729, 0.0212, 0.7638], ["H", "2a", 0.9626, 0.323, 0.2893], ["Se", "2a", 0.3403, 0.1925, 0.8403], ["Se", "2a", 0.3632, 0.3165, 0.2855], ["Se", "2a", 0.6057, 0.3345, 0.0887], ["Se", "2a", 0.6316, 0.1811, 0.6388], ["O", "2a", 0.0712, 0.1382, 0.8599], ["O", "2a", 0.1279, 0.289, 0.3428], ["O", "2a", 0.2327, 0.4817, 0.2175], ["O", "2a", 0.2954, 0.1242, 0.728], ["O", "2a", 0.3888, 0.1133, 0.544], ["O", "2a", 0.4627, 0.4896, 0.53], ["O", "2a", 0.5583, 0.0259, 0.9089], ["O", "2a", 0.6056, 0.3964, 0.3894], ["O", "2a", 0.7118, 0.389, 0.2051], ["O", "2a", 0.7484, 0.012, 0.1983], ["O", "2a", 0.8789, 0.1916, 0.5839], ["O", "2a", 0.9058, 0.3395, 0.0632]], "relaxed_in": "r²SCAN", "starting_structure": "a calculated one from the Materials Cloud three-dimensional crystals database, as copied in the data set Massive Atomic Diversity"}, "values": {"refractive_index_at_long_wavelengths": 1.7, "electronic_permittivity": 2.9, "refractive_index_at_589_nm": 1.73, "refractive_index_at_589_nm_by_polarisation": {"along b": 1.64, "at 3° from a": 1.75, "nearly perpendicular to the ab plane": 1.79}, "birefringence_at_long_wavelengths": 0.139, "birefringence_at_589_nm": 0.146, "abbe_number": 38, "onset_of_direct_absorption_at_1_per_μm_eV": 5.42, "onset_above_band_gap_eV": 0.11, "onset_of_direct_absorption_at_10_per_μm_eV": 6.11, "direct_absorption_at_589_nm_per_μm": 0, "efficiency_of_an_ideal_solar_cell_0.5_μm_thick_by_direct_absorption_percent": 0.0}, "ground_state": {"method": "r²SCAN", "program": "dft", "energy_above_hull_meV_per_atom": 51, "magnetic_order": "none"}, "notes_on_the_results": {"notes": ["Every transition is moved up by 1.03 eV, which makes the least direct gap 5.37 eV, as in HSE06. The band gap in HSE06 is 5.31 eV, and without phonons nothing is absorbed between the two.", "The transition across r²SCAN's least direct gap, at a point near k = (0.5, 0.09, 0), is weak: its Kane energy 2|p|²/m is 0.07 eV, as a mean over polarisations. That is summed over the 2 transitions within about 0.03 eV of the lowest. The first transition at that point whose mean Kane energy is 1 eV or more lies 1.03 eV higher.", "Some polarisation reaches 1 per μm at 5.38 eV, and at 5.58 eV all of them do, a spread of 0.21 eV. The first polarisation lies at 30° from c and the last along b, 90° apart.", "Up to 12 eV, the mean ε₂, smoothed by 0.1 eV, has peaks of 3.6 at 7.2 eV and 2.5 at 10.1 eV.", "The onsets share the error of HSE06's gap. In our tests on crystals other than halides to which it gave 4 to 6 eV, HSE06 missed 14 measured band gaps by 0.4 eV on average, nearly always too narrow, and 28 edges of absorption by as much, either way.", "The remaining notes are on the crystal's structure and ground state.", "The crystal lies 51 meV per atom above another structure of this formula, one from the Materials Project in space group Pc too but with its atoms arranged differently.", "Another structure of this formula, one from the Materials Project in space group P2_1/c, lies 23 meV per atom below the crystal."]}, "run_times": {"this_property": ["HSE06 single point with band energies (48 atoms, 18 k-points, bands at 8 k-points): 75 s on 32 vCPUs (Intel Xeon).", "r²SCAN single point with independent-particle optics (48 atoms, 30 k-points, 293 bands, k·p interpolation between the k-points): 1.9 min on 16 vCPUs (Intel Xeon).", "r²SCAN single point with independent-particle optics (48 atoms, 30 k-points, 1 k-point for the optics, 79 empty bands): 70 s on 16 vCPUs (Intel Xeon).", "Together these used 90 vCPU-minutes."]}}